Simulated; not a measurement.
{"formula": "BiMgInCl6", "space_group": "P-31c", "property": "band gap", "method": {"name": "HSE06, without phonons or spin–orbit coupling, but for the values that name the coupling", "program": "dft", "known_error": "In our tests on 56 compounds of Tl, Pb or Bi, HSE06 without spin–orbit coupling missed the measured gap by 0.5 eV on average, and was usually too wide."}, "notes": ["HSE06's band edges were sought on its k-mesh, at points where the ground state's bands lie at or near their edges, and where its own levels pointed to a narrower gap. So a place that symmetry doesn't fix is usually taken from those bands, and is only rough.", "The change that spin–orbit coupling makes to the gap is from HSE06 made self-consistent with it.", "In our tests on 16 gaps under 4 eV, HSE06 with the coupling was 0.2 eV narrower than measured on average, and it can be 1 eV narrower in an ionic crystal.", "Coordinates of k are in the reciprocal axes of the conventional cell."], "structure": {"cell": {"a": 6.814, "c": 13.266}, "sites": [["Bi", "2c", "1/3", "2/3", 0.25], ["Mg", "2d", "2/3", "1/3", 0.25], ["In", "2b", 0, 0, 0], ["Cl", "12i", 0.0231, 0.3834, 0.638]], "relaxed_in": "r²SCAN+rVV10", "starting_structure": "a calculated one from the Alexandria database"}, "values": {"band_gap_eV": 3.59, "gap_type": "indirect", "valence_top_at": "near k = (0.33, 0.33, 0.33)", "conduction_bottom_at": "Γ", "least_direct_gap_eV": 3.69, "least_direct_gap_at": "Γ", "band_gap_with_spin_orbit_eV": 2.61, "gap_type_with_spin_orbit": "indirect, but nearly direct", "least_direct_gap_with_spin_orbit_eV": 2.63}, "ground_state": {"method": "r²SCAN+rVV10", "program": "dft", "energy_above_hull_meV_per_atom": 84, "band_gap_eV": 3.08, "band_gap_with_spin_orbit_eV": 2.13, "magnetic_order": "none"}, "run_times": {"this_property": ["HSE06 single point with band energies, 2 runs (18 atoms, 12 k-points): 15 s (bands at 1 k-point) and 36 s (bands at 5 k-points) on 16 vCPUs (Intel Xeon).", "HSE06+SOC single point with band energies (18 atoms, 12 k-points, bands at 1 k-point): 86 s on 32 vCPUs (Intel Xeon).", "Together these used 59 vCPU-minutes."]}}